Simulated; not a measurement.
{"formula": "BaAg4Au8", "space_group": "I4/mmm", "property": "Mössbauer parameters", "of": {"nucleus": "197Au"}, "method": {"name": "r²SCAN", "program": "dft", "known_error": "Those of linear gold(I) were 11 to 38% too small, and those of square-planar gold(III) up to 1.9 mm/s off, most of all where the measured one is near zero."}, "notes": ["Spin–orbit coupling is left out, which can move the gradients at and beside Au. In our tests it moved some heavy elements' by next to nothing, and Bi's in Bi₂Se₃ by over half.", "Where the asymmetry is near 1, the signs and Vzz's axis say little."], "values": {"sites": {"Au1": {"isomer_shift_mm_per_s": null, "quadrupole_splitting_mm_per_s": 1.13, "Vzz_1e21_V_per_m2": 9.57, "asymmetry": 0.85, "Vzz_axis": "at right angles to c (towards a neighbouring Au)"}, "Au2": {"isomer_shift_mm_per_s": null, "quadrupole_splitting_mm_per_s": -1.79, "Vzz_1e21_V_per_m2": -16.8, "asymmetry": 0.18, "Vzz_axis": "at right angles to c"}}}, "structure": {"cell": {"a": 9.494, "c": 5.674}, "sites": [["Ba", "2a", 0, 0, 0], ["Ag", "8f", 0.25, 0.25, 0.25], ["Au", "8i", 0.3508, 0, 0], ["Au", "8j", 0.2779, 0.5, 0]], "relaxed_in": "r²SCAN", "starting_structure": "a calculated one from the Alexandria database"}, "ground_state": {"method": "r²SCAN", "program": "dft", "energy_above_hull_meV_per_atom": 58, "magnetic_order": "none"}, "notes_on_the_results": {"notes": ["The parameters are for atoms at rest. Velocities are for the γ ray of 77.3 keV. The splitting has the sign of eQVzz, for the ground level's tabulated quadrupole moment Q of +547 mb (Stone, IAEA, INDC(NDS)-0833, 2021). A site's number counts its element's sites in the structure's order.", "At Au1 the isomer shift comes out as +1.38 mm/s.", "At Au2 the isomer shift comes out as +1.40 mm/s.", "By Löwdin's projections in the DFT code, Au1's d orbitals hold 9.81 electrons, and dxy + dx²−y² − (dxz + dyz)/2 − dz² is +0.02, with z along the axis of Vzz; Au2's d orbitals hold 9.77 electrons, and dxy + dx²−y² − (dxz + dyz)/2 − dz² is +0.02, with z along the axis of Vzz. These counts move charge from anions to cations, so they compare only between sites with like neighbours, and to about 0.03 electron. A positive imbalance makes Vzz more positive, but uneven p orbitals, which aren't counted, often outweigh it.", "The isomer shift is against a source in Pt, from the density at the nucleus by a straight line that is fitted to the measured shifts of 12 sites. It misses those by nearly a fifth of their range, so the shift isn't given as a value."]}, "run_times": {"this_property": ["r²SCAN single point with electric field gradients (13 atoms, 768 k-points): 83 s on 4 vCPUs (Intel Xeon).", "r²SCAN single point with electric field gradients on a coarser k-mesh as a check (13 atoms, 360 k-points): 55 s on 4 vCPUs (Intel Xeon).", "r²SCAN single point (13 atoms, 360 k-points): 76 s on 4 vCPUs (Intel Xeon).", "Together these used 14 vCPU-minutes."]}}